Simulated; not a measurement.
{"material": "Cd(0001) on LaScO₃(001) (orthorhombic perovskite structure)", "family": "metal films on oxides and halides", "design": {"metal": "Cd(0001)", "substrate": "LaScO3(001)"}, "interface": "Cd(0001) on LaScO₃(001) (orthorhombic perovskite structure)", "metal_structure": "hcp", "model": "A clean film on a clean face, at 0 K. It is strained to a common cell with at least six of its atoms to a layer, and never to a smaller one or a multiple of that, even where the two lattices match, so it usually meets the face at many different sites. The work of adhesion is the work to part them, or twice the metal's surface energy if that is less. The contact angle follows from it by the Young–Dupré equation.", "method": "r²SCAN+rVV10 with PAW at 450 eV, in the DFT code. The learned potential PET-MAD searched for the face's reconstruction and the film's placing, and DFT relaxed the lowest that it found, with the ceramic's lower half held and the film's outer layers rigid. There is no dipole correction. Each material's crystal and surface energy, and an insulator's band edges, were calculated once beforehand, and aren't among this design's timed runs.", "check_against_measurements": {"summary": "The work of adhesion was compared with published wetting, mostly read at second hand (Harding 1970, Ogino 1973, Li 1992, Gladkikh 2015, and others). Nearly all is of liquid drops, whose works were divided by 0.78, the median ratio of the liquids' measured tensions to the calculated surface energies. On 46 pairs, changes were 0.73 J/m² off, against 0.84 for predicting none, but changes of substrate alone were no better than predicting none, and Fe, Co and Ni on silica came out about 1 J/m² too low. So the least change is supported only for a change of metal. A single contact angle, fitted to all pairs, does better, at 0.60. Pairs that reacted in the laboratory were left out, though some are allowed here, such as Ti on MgO. The angle was not scored, and the height and the barrier are unchecked. Three pairs that were found later, on Y₂O₃ and BaTiO₃, were missed by 0.4 to 0.6 J/m², and leave those figures nearly as they are. Only 16 of the listed crystals were compared, so the rest are unchecked, as are films of Sb, Bi and compounds.", "properties": {"work of adhesion": {"bar": "missed, with an error in a change of 0.73 J/m² where at most 0.45 was allowed, and 73% of signs right where 80% were needed", "least_change_taken_as_resolved": "0.8 J/m²"}}, "failed": {"a work of adhesion's change between two substrates": "an error in a change of 0.68 J/m², against a bar of 0.45 and 0.60 for predicting no change"}}, "work_of_adhesion_J_per_m2": 0.66, "work_to_part_J_per_m2": 0.66, "work_to_part_before_sides_relax_J_per_m2": 0.81, "work_to_part_by_PET_MAD_J_per_m2": 0.39, "given_back_as_sides_relax_J_per_m2": {"film": 0.09, "ceramic": 0.06}, "contact_angle_degrees": 64, "metal_surface_energy_J_per_m2": 0.46, "ceramic_surface_energy_mean_of_both_faces_J_per_m2": 1.52, "first_layer_above_highest_ceramic_atom_angstrom": 2.52, "first_layer_to_nearest_ceramic_atom": {"Cd–O": {"least_angstrom": 2.4, "mean_angstrom": 3.09, "film_atoms": 12, "film_atoms_near_the_least": 6, "near_means_within_angstrom": 0.35}, "Cd–La": {"least_angstrom": 3.5, "mean_angstrom": 3.82, "film_atoms": 12, "film_atoms_near_the_least": 8, "near_means_within_angstrom": 0.35}, "Cd–Sc": {"least_angstrom": 3.39, "mean_angstrom": 3.98, "film_atoms": 12, "film_atoms_near_the_least": 4, "near_means_within_angstrom": 0.35}}, "in_the_top_angstrom_of_a_cell_of_the_bare_face": "3 O, 2 La and 2 Sc", "area_angstrom2": 93.2, "film_principal_strains": [0.0464, -0.0273], "angle_as_laid_between_film_shortest_in_plane_bond_and_face_shortest_repeat_degrees": 0.0, "k_mesh": [5, 2, 1], "electron_barrier_with_HSE06_edges_eV": 2.33, "ceramic_HSE06_gap_on_its_mesh_eV": 5.86, "barrier_range_over_the_middle_atoms_eV": 0.37, "barrier_definition": "The bulk's HSE06 conduction edge, lined up on the electrostatic potential at the slab's middle atoms, less the slab's r²SCAN+rVV10 Fermi level. The range is the span of those atoms' line-ups. That span is between single sites of a thin, relaxed slab, and isn't the mean's error. In 173 test designs the innermost atoms alone moved the mean by at most about 0.25 eV.", "bulk_HSE06_and_r2SCAN_edges_seconds_on_16_CPUs": 309, "crystals": ["LaScO₃ is indexed in Pnma, with a = 5.776 Å, b = 8.071 Å, c = 5.665 Å, as DFT relaxed it. It started from the Crystallography Open Database's entry 1532823, which PET-MAD relaxed first."], "structure_relaxed_by_PET_MAD": {"cell_angstrom": [[5.776, 0.0, 0.0], [0.0, 16.143, 0.0], [0.0, 0.0, 32.263]], "elements": ["O", "O", "O", "O", "O", "O", "La", "La", "Sc", "Sc", "Sc", "Sc", "La", "La", "O", "O", "O", "O", "O", "O", "O", "O", "O", "O", "O", "O", "La", "La", "Sc", "Sc", "Sc", "Sc", "La", "La", "O", "O", "O", "O", "O", "O", "O", "O", "O", "O", "O", "O", "La", "La", "Sc", "Sc", "Sc", "Sc", "La", "La", "O", "O", "O", "O", "O", "O", "O", "O", "O", "O", "O", "O", "La", "La", "Sc", "Sc", "Sc", "Sc", "La", "La", "O", "O", "O", "O", "O", "O", "Cd", "Cd", "Cd", "Cd", "Cd", "Cd", "Cd", "Cd", "Cd", "Cd", "Cd", "Cd", "Cd", "Cd", "Cd", "Cd", "Cd", "Cd", "Cd", "Cd", "Cd", "Cd", "Cd", "Cd", "Cd", "Cd", "Cd", "Cd", "Cd", "Cd", "Cd", "Cd", "Cd", "Cd", "Cd", "Cd", "Cd", "Cd", "Cd", "Cd", "Cd", "Cd", "Cd", "Cd", "Cd", "Cd", "Cd", "Cd"], "positions_angstrom": [[3.713, 4.114, 5.5], [3.713, 12.186, 5.5], [3.713, 8.003, 5.502], [3.713, 16.075, 5.502], [0.271, 2.022, 5.806], [0.271, 10.094, 5.806], [2.697, 6.058, 6.321], [2.697, 14.129, 6.321], [5.529, 0.083, 6.372], [5.529, 8.155, 6.372], [5.529, 3.96, 6.371], [5.529, 12.032, 6.371], [2.684, 2.023, 6.149], [2.684, 10.094, 6.149], [0.149, 6.058, 6.53], [0.149, 14.13, 6.53], [1.631, 3.757, 7.514], [1.631, 11.828, 7.514], [1.63, 0.295, 7.516], [1.63, 8.366, 7.516], [4.666, 3.684, 8.126], [4.666, 11.755, 8.126], [4.666, 0.357, 8.128], [4.666, 8.428, 8.128], [3.124, 6.056, 8.607], [3.124, 14.128, 8.607], [0.253, 2.021, 9.157], [0.253, 10.093, 9.157], [2.876, 16.142, 9.166], [2.876, 8.07, 9.166], [2.877, 4.042, 9.165], [2.877, 12.114, 9.165], [5.584, 6.056, 9.18], [5.584, 14.127, 9.18], [2.703, 2.02, 9.693], [2.703, 10.092, 9.693], [1.18, 4.453, 10.339], [1.18, 12.525, 10.339], [1.18, 7.654, 10.339], [1.18, 15.725, 10.339], [4.078, 4.455, 10.88], [4.08, 12.536, 10.876], [4.079, 7.647, 10.877], [4.077, 15.729, 10.88], [5.58, 2.022, 11.5], [5.576, 10.092, 11.493], [2.654, 6.065, 11.957], [2.654, 14.12, 11.955], [5.775, 16.148, 12.041], [5.765, 8.081, 12.053], [5.775, 4.04, 12.044], [5.765, 12.102, 12.05], [3.163, 2.025, 12.001], [3.156, 10.094, 12.02], [0.212, 6.059, 12.618], [0.212, 14.129, 12.611], [1.833, 3.7, 13.038], [1.827, 11.798, 13.023], [1.837, 0.34, 13.035], [1.831, 8.39, 13.023], [4.614, 3.692, 13.778], [4.566, 11.728, 13.764], [4.619, 0.342, 13.783], [4.569, 8.455, 13.772], [3.07, 6.06, 14.537], [3.073, 14.129, 14.538], [5.588, 2.022, 15.202], [5.488, 10.095, 15.263], [2.711, 0.063, 14.776], [2.66, 8.128, 14.784], [2.71, 3.984, 14.775], [2.658, 12.064, 14.781], [5.52, 6.042, 14.901], [5.527, 14.161, 14.886], [3.12, 2.022, 15.429], [3.007, 10.101, 15.443], [0.936, 4.168, 15.717], [0.85, 12.246, 15.687], [0.86, 7.94, 15.692], [0.941, 16.024, 15.725], [3.122, 18.146, 17.923], [6.027, 18.145, 18.765], [4.49, 20.771, 18.436], [3.808, 23.585, 18.319], [7.374, 20.754, 17.997], [6.685, 23.674, 18.022], [5.395, 26.262, 18.828], [3.746, 28.912, 18.442], [8.327, 26.231, 17.929], [6.636, 28.808, 18.015], [4.52, 31.707, 18.446], [7.418, 31.643, 17.997], [4.805, 17.2, 21.335], [7.723, 17.218, 21.108], [6.311, 19.999, 21.147], [4.916, 22.615, 21.188], [3.404, 19.905, 21.264], [7.816, 22.595, 20.756], [6.454, 25.222, 21.376], [4.875, 28.017, 21.32], [3.529, 25.299, 21.138], [7.752, 27.963, 20.965], [6.259, 30.666, 21.014], [3.353, 30.671, 21.169], [3.441, 18.035, 23.977], [6.329, 18.035, 23.977], [4.885, 20.726, 23.977], [3.441, 23.416, 23.977], [7.773, 20.726, 23.977], [6.329, 23.416, 23.977], [4.885, 26.107, 23.977], [3.441, 28.797, 23.977], [7.773, 26.107, 23.977], [6.329, 28.797, 23.977], [4.885, 31.488, 23.977], [7.773, 31.488, 23.977], [4.885, 17.138, 26.763], [7.773, 17.138, 26.763], [6.329, 19.829, 26.763], [4.885, 22.519, 26.763], [3.441, 19.829, 26.763], [7.773, 22.519, 26.763], [6.329, 25.21, 26.763], [4.885, 27.9, 26.763], [3.441, 25.21, 26.763], [7.773, 27.9, 26.763], [6.329, 30.591, 26.763], [3.441, 30.591, 26.763]]}, "structure_relaxed_by_DFT": {"cell_angstrom": [[5.776, 0.0, 0.0], [0.0, 16.143, 0.0], [0.0, 0.0, 32.263]], "elements": ["O", "O", "O", "O", "O", "O", "La", "La", "Sc", "Sc", "Sc", "Sc", "La", "La", "O", "O", "O", "O", "O", "O", "O", "O", "O", "O", "O", "O", "La", "La", "Sc", "Sc", "Sc", "Sc", "La", "La", "O", "O", "O", "O", "O", "O", "O", "O", "O", "O", "O", "O", "La", "La", "Sc", "Sc", "Sc", "Sc", "La", "La", "O", "O", "O", "O", "O", "O", "O", "O", "O", "O", "O", "O", "La", "La", "Sc", "Sc", "Sc", "Sc", "La", "La", "O", "O", "O", "O", "O", "O", "Cd", "Cd", "Cd", "Cd", "Cd", "Cd", "Cd", "Cd", "Cd", "Cd", "Cd", "Cd", "Cd", "Cd", "Cd", "Cd", "Cd", "Cd", "Cd", "Cd", "Cd", "Cd", "Cd", "Cd", "Cd", "Cd", "Cd", "Cd", "Cd", "Cd", "Cd", "Cd", "Cd", "Cd", "Cd", "Cd", "Cd", "Cd", "Cd", "Cd", "Cd", "Cd", "Cd", "Cd", "Cd", "Cd", "Cd", "Cd"], "positions_angstrom": [[3.713, 4.114, 5.5], [3.713, 12.186, 5.5], [3.713, 8.003, 5.502], [3.713, 16.075, 5.502], [0.271, 2.022, 5.806], [0.271, 10.094, 5.806], [2.697, 6.058, 6.321], [2.697, 14.129, 6.321], [5.529, 0.083, 6.372], [5.529, 8.155, 6.372], [5.529, 3.96, 6.371], [5.529, 12.032, 6.371], [2.684, 2.023, 6.149], [2.684, 10.094, 6.149], [0.149, 6.058, 6.53], [0.149, 14.13, 6.53], [1.631, 3.757, 7.514], [1.631, 11.828, 7.514], [1.63, 0.295, 7.516], [1.63, 8.366, 7.516], [4.666, 3.684, 8.126], [4.666, 11.755, 8.126], [4.666, 0.357, 8.128], [4.666, 8.428, 8.128], [3.124, 6.056, 8.607], [3.124, 14.128, 8.607], [0.253, 2.021, 9.157], [0.253, 10.093, 9.157], [2.876, 16.142, 9.166], [2.876, 8.07, 9.166], [2.877, 4.042, 9.165], [2.877, 12.114, 9.165], [5.584, 6.056, 9.18], [5.584, 14.127, 9.18], [2.703, 2.02, 9.693], [2.703, 10.092, 9.693], [1.18, 4.453, 10.339], [1.18, 12.525, 10.339], [1.18, 7.654, 10.339], [1.18, 15.725, 10.339], [4.079, 4.448, 10.866], [4.08, 12.541, 10.855], [4.078, 7.636, 10.856], [4.077, 15.728, 10.868], [5.604, 2.013, 11.507], [5.591, 10.085, 11.496], [2.67, 6.058, 11.983], [2.671, 14.112, 11.984], [5.783, 16.136, 12.039], [5.761, 8.074, 12.042], [5.784, 4.03, 12.035], [5.762, 12.097, 12.044], [3.166, 2.012, 12.027], [3.142, 10.083, 12.053], [0.193, 6.048, 12.582], [0.193, 14.119, 12.593], [1.835, 3.702, 13.041], [1.803, 11.787, 13.037], [1.832, 0.328, 13.045], [1.797, 8.38, 13.046], [4.616, 3.706, 13.756], [4.531, 11.726, 13.723], [4.614, 0.312, 13.757], [4.531, 8.427, 13.724], [3.052, 6.048, 14.53], [3.051, 14.108, 14.529], [5.635, 2.004, 15.166], [5.499, 10.073, 15.188], [2.726, 0.043, 14.785], [2.643, 8.109, 14.804], [2.728, 3.972, 14.784], [2.647, 12.045, 14.8], [5.543, 6.005, 14.864], [5.536, 14.145, 14.882], [3.122, 2.006, 15.381], [2.968, 10.074, 15.404], [0.955, 4.143, 15.719], [0.827, 12.221, 15.677], [0.825, 7.918, 15.692], [0.953, 16.003, 15.72], [3.248, 18.092, 17.92], [6.174, 18.114, 18.631], [4.714, 20.78, 18.362], [3.499, 23.495, 18.455], [7.589, 20.756, 17.989], [6.402, 23.547, 18.063], [5.102, 26.19, 18.663], [3.531, 28.884, 18.401], [8.023, 26.165, 17.989], [6.438, 28.78, 18.038], [4.694, 31.61, 18.381], [7.566, 31.567, 17.984], [4.847, 17.241, 21.148], [7.774, 17.255, 21.033], [6.326, 20.004, 21.007], [4.87, 22.636, 21.084], [3.426, 19.926, 21.083], [7.756, 22.632, 21.005], [6.369, 25.287, 21.161], [4.896, 28.066, 21.102], [3.449, 25.363, 21.091], [7.758, 28.033, 21.002], [6.315, 30.732, 20.955], [3.409, 30.717, 21.052], [3.437, 18.06, 23.715], [6.325, 18.06, 23.715], [4.881, 20.751, 23.715], [3.437, 23.441, 23.715], [7.769, 20.751, 23.715], [6.325, 23.441, 23.715], [4.881, 26.132, 23.715], [3.437, 28.822, 23.715], [7.769, 26.132, 23.715], [6.325, 28.822, 23.715], [4.881, 31.513, 23.715], [7.769, 31.513, 23.715], [4.881, 17.164, 26.501], [7.769, 17.164, 26.501], [6.325, 19.854, 26.501], [4.881, 22.545, 26.501], [3.437, 19.854, 26.501], [7.769, 22.545, 26.501], [6.325, 25.235, 26.501], [4.881, 27.926, 26.501], [3.437, 25.235, 26.501], [7.769, 27.926, 26.501], [6.325, 30.616, 26.501], [3.437, 30.616, 26.501]]}, "run_times": ["search of a film's placings with PET-MAD (128 atoms): 106 s on 16 vCPUs (AMD EPYC).", "r²SCAN+rVV10 relaxation of a slab, 5 runs (48 to 128 atoms): 77 to 512 s each on 16 vCPUs (AMD EPYC, Intel Xeon).", "r²SCAN+rVV10 levels of a slab (128 atoms): 157 s on 16 vCPUs (Intel Xeon)."]}